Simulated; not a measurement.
{"series": "Capture at the levels of Ga_Si–Sn_Si in α-quartz SiO₂", "what_changes": "the charge", "about": "These values are gathered from the members' own records, and the series may have further members that aren't given here. A pair of members is compared in the methods that have both. The methods disagree on it if two put it in opposite orders, each by more than any stated margin, and it's otherwise too close to tell if one is within that margin. Signs are counted likewise. A percentage is null where the mean size is within the margin. Agreement between methods doesn't show that they're right.", "quantities": [{"quantity": "the level above the valence band, in eV", "methods_and_checks": ["DFT, in supercells of 120 to 224 sites, with the screened hybrid HSE06, r²SCAN with 1/ε∞ of exact exchange (DD-r²SCAN), the middle-range hybrid HISS and plain r²SCAN. Each has its own band edges and its own curves, along the line between the two charges' minima. A small v is a vacancy. HSE06's levels passed their lab check, missing 55 measured ones, mostly in Si, Ge and GaN, by 0.13 eV on average (10% of the gap), while HISS's and r²SCAN's failed it. HSE06's differences within a host missed by 0.14 eV, nearly their own mean size, its only three in oxides were about 0.4 eV too shallow, and no gate oxide or silicon nitride was checked."], "members": [{"member": "(+1/0)", "note": "Its own record has further notes. The search for starts, in HSE06 or r²SCAN, met a state well under its own lowest Ga_Si–Sn_Si(+1), at this charge or another, in which the host had rearranged further or another defect had formed. That state wasn't taken as a start.", "HSE06": 0.14, "DD-r²SCAN": 1.83, "HISS": 0.7}, {"member": "(0/-1)", "note": "Its own record has further notes.", "HSE06": 1.59, "DD-r²SCAN": 3.4, "HISS": 2.26, "r²SCAN": 0.88}, {"member": "(-1/-2)", "note": "Its own record has further notes. The search for starts, in HSE06 or r²SCAN, met a state well under its own lowest Ga_Si–Sn_Si(-2), at this charge or another, in which the host had rearranged further or another defect had formed. That state wasn't taken as a start.", "HSE06": 7.21, "DD-r²SCAN": 9.05, "HISS": 8.13, "r²SCAN": 6.18}], "agreement": {"margin": 0.03, "all methods": {"on_each_member's_sign": {"agree": 3, "disagree": 0}, "on_each_pair's_order": {"agree": 3, "disagree": 0}}, "DD-r²SCAN against HSE06": {"on_each_member's_sign": {"agree": 3, "disagree": 0}, "on_each_pair's_order": {"agree": 3, "disagree": 0}, "mean_difference": 1.78, "mean_absolute_difference_as_percent_of_the_mean_size": 59.7, "mean_absolute_difference_in_changes_between_members_as_percent_of_their_mean_size": 2.1}, "HISS against HSE06": {"on_each_member's_sign": {"agree": 3, "disagree": 0}, "on_each_pair's_order": {"agree": 3, "disagree": 0}, "mean_difference": 0.717, "mean_absolute_difference_as_percent_of_the_mean_size": 24.0, "mean_absolute_difference_in_changes_between_members_as_percent_of_their_mean_size": 5.1}, "r²SCAN against HSE06": {"on_each_member's_sign": {"agree": 2, "disagree": 0}, "on_each_pair's_order": {"disagree": 0}, "mean_difference": -0.87, "mean_absolute_difference_as_percent_of_the_mean_size": 19.8, "mean_absolute_difference_in_changes_between_members_as_percent_of_their_mean_size": 5.7}}}, {"quantity": "the mean of the two charges' relaxation energies, in eV", "methods_and_checks": ["DFT, in supercells of 120 to 224 sites, with the screened hybrid HSE06, r²SCAN with 1/ε∞ of exact exchange (DD-r²SCAN), the middle-range hybrid HISS and plain r²SCAN. Each has its own band edges and its own curves, along the line between the two charges' minima. A small v is a vacancy. These missed their lab check: 20 in HSE06, mostly in GaN, were too large by 0.17 eV on average (53% of their mean), as an offset and not a factor, though changes within a host were good to 28%."], "members": [{"member": "(+1/0)", "note": "Its own record has further notes. HSE06's and HISS's rest on an extended curve.", "HSE06": 1.03, "DD-r²SCAN": 1.58, "HISS": 1.48}, {"member": "(0/-1)", "note": "Its own record has further notes. r²SCAN's rests on an extended curve.", "HSE06": 1.25, "DD-r²SCAN": 1.53, "HISS": 1.49, "r²SCAN": 0.87}, {"member": "(-1/-2)", "note": "Its own record has further notes. r²SCAN's rests on an extended curve.", "HSE06": 1.73, "DD-r²SCAN": 2.03, "HISS": 1.95, "r²SCAN": 1.68}], "agreement": {"margin": 0.03, "all methods": {"on_each_member's_sign": {"agree": 3, "disagree": 0}, "on_each_pair's_order": {"agree": 2}}, "DD-r²SCAN against HSE06": {"on_each_member's_sign": {"agree": 3, "disagree": 0}, "on_each_pair's_order": {"agree": 2}, "mean_difference": 0.377, "mean_absolute_difference_as_percent_of_the_mean_size": 28.2, "mean_absolute_difference_in_changes_between_members_as_percent_of_their_mean_size": 38.6}, "HISS against HSE06": {"on_each_member's_sign": {"agree": 3, "disagree": 0}, "on_each_pair's_order": {"agree": 2, "disagree": 0}, "mean_difference": 0.303, "mean_absolute_difference_as_percent_of_the_mean_size": 22.7, "mean_absolute_difference_in_changes_between_members_as_percent_of_their_mean_size": 32.9}, "r²SCAN against HSE06": {"on_each_member's_sign": {"agree": 2, "disagree": 0}, "on_each_pair's_order": {"disagree": 0}, "mean_difference": -0.215, "mean_absolute_difference_as_percent_of_the_mean_size": 14.4, "mean_absolute_difference_in_changes_between_members_as_percent_of_their_mean_size": 68.7}}}, {"quantity": "the classical barrier to capturing a hole, in eV, where the level is in the gap and the curves give one under 2.5", "methods_and_checks": ["DFT, in supercells of 120 to 224 sites, with the screened hybrid HSE06, r²SCAN with 1/ε∞ of exact exchange (DD-r²SCAN), the middle-range hybrid HISS and plain r²SCAN. Each has its own band edges and its own curves, along the line between the two charges' minima. A small v is a vacancy. These missed their lab check: half of 16 in HSE06 were 0.12 to 2.3 eV where the measured activation energy is under 0.09, so a high one doesn't show that the real capture is slow."], "members": [{"member": "(+1/0)", "note": "Its own record has further notes. HSE06's, DD-r²SCAN's and HISS's rest on an extended curve.", "DD-r²SCAN": 0.03, "HISS": 0.09}, {"member": "(0/-1)", "note": "Its own record has further notes. HSE06's, DD-r²SCAN's, HISS's and r²SCAN's rest on an extended curve.", "r²SCAN": 0.02}, {"member": "(-1/-2)", "note": "Its own record has further notes. HSE06's is over 2.5."}]}]}